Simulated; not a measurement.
{"reaction": "TiBr(NMe2)3 → TiBr(NMe2)2 + NMe2", "what": "Loss of NMe2 from bromotris(dimethylamido)titanium as a radical, in the gas", "ligands": {"NMe2": "dimethylamido"}, "about": "Each species is calculated as one uncharged molecule in vacuum, in its lowest form found, whatever its form in a real solid, liquid or vapour. Molecules are chosen to fill series, and some have never been made.", "series": ["Loss of NMe2 from MBr(NMe2)3 as a radical, in the gas", "Loss of X from TiBrX3 as a radical, in the gas", "Loss of NMe2 from Ti(NMe2)3Z as a radical, in the gas"], "method": {"program": "The DFT code, in Gaussian basis sets, with all electrons and scalar relativity (X2C).", "structures": "Shapes, conformers and spins were searched with the learned potential OrbMol-v2. The lowest few of each spin were then relaxed in PBE0-D3(BJ), which also gave the harmonic vibrations. That used x2c-TZVPPall on C and H, and the energies' basis on other atoms.", "energies": "Single points on those structures, each with a search for lower electronic states, in x2c-TZVPPall (quadruple zeta from K on) with added diffuse functions, and with no counterpoise correction. Open shells are unrestricted, and so is a singlet where that lowers it. Each species has the spin that is lowest in ωB97M-V, which is the main method. ωB97M(2) is a double hybrid. Its second-order term can fail badly for a partly filled d shell, above all in the first row.", "CCSD(T)": "On restricted Hartree–Fock orbitals, in x2c-TZVPPall, plus MP2's change on going to x2c-QZVPPall with added diffuse functions. Hf to Hg instead have cc-pwCVTZ-PP and cc-pwCVQZ-PP, with core potentials. The valence is correlated, with any shells just under it, and the rest is frozen. It isn't extrapolated to a complete basis.", "thermal_terms": "An ideal gas at 1 bar, of rigid rotors with PBE0-D3(BJ)'s unscaled harmonic vibrations. The entropy of modes under about 100 cm⁻¹ is damped by Grimme's formula. Only one conformer counts, so entropies and free energies of floppy molecules are rough. All the methods share these terms, and the spin–orbit shift.", "charges_and_bond_orders": "Intrinsic charges and spin populations come from the DFT code's own form of intrinsic atomic orbitals, and bond orders are Wiberg–Mayer indices in similar orbitals.", "spin_orbit_coupling": "Only degenerate radicals' first-order lowering is counted, from their PBE0 orbitals, or for a free atom from the DFT code's built-in PBE atom."}, "check_against_measurements": "This reaction counts as unchecked, as the check had too few cases like it. On 30 measured transition metals' bond enthalpies (nearly all to F, Cl or methyl, and none of them to Zr or Hf), ωB97M-V is off by a mean of 18 kJ/mol (4.8%), and passes the marks that were set beforehand.", "check_of_the_search": "Of 139 random reactions that were searched again, with 2.5 times the effort and other random starts, 0 of 263 species and 2 of 32 saddles came out over 4 kJ/mol lower. The largest fall in a barrier was 41 kJ/mol (13%). The reaction enthalpies moved by a mean of 0.1 kJ/mol (0.04%). That leaves out 1 whose repeat hadn't ended.", "doubts": ["Some of these results are doubtful; see the notes after them."], "products_less_reactants": {"enthalpy_at_298_K_kJ_per_mol": {"ωB97M-V": 314.7, "PBE0-D3(BJ)": 317.0, "r²SCAN-D4": 330.3, "ωB97M(2)": 348.4, "CCSD(T)": 355.6}, "agreement": "The 5 values agree on its sign. They span 41 kJ/mol, or 13% of ωB97M-V's.", "its_parts_kJ_per_mol": {"ωB97M-V electronic energy": 326.0, "spin–orbit shift": 0.0, "PBE0-D3(BJ) zero-point energy": -13.9, "heating to 298 K": 2.6}, "PBE0-D3(BJ)_entropy_at_298_K_J_per_mol_K": 212, "ωB97M-V_Gibbs_energy_at_1_bar_kJ_per_mol": {"298 K": 252, "500 K": 209, "700 K": 167}, "D3(BJ)_dispersion's_part_of_PBE0's_value_kJ_per_mol": 24.0}, "the_broken_bond_in_PBE0-D3(BJ)": {"ligand": "NMe2", "distances_Å": {"Ti–N": 1.87}, "bond_order": 1.06, "relaxed_force_constant_N_per_m": 337, "ligand's_intrinsic_charge_e": -0.24, "ligand's_Bader_charge_e": -0.46, "electronic_energy_to_part_the_unrelaxed_fragments_kJ_per_mol": 357, "their_relaxation_afterwards_kJ_per_mol": {"the rest": -27, "the ligand": -2}}, "ceilings_on_the_rate": {"method": "A rough ceiling, as no path was searched: the equilibrium constant, times the rate at which the two products would rejoin if every collision of hard spheres 5 Å across did so, and at most kT/h. A barrier to rejoining, a change of spin or the need to line up makes the real rate lower, perhaps by powers of ten. It's the forward rate alone, in the high-pressure limit, so a small molecule at a reactor's pressure can be far slower, and a surface far faster. The rates aren't checked against measurements, and an error of 10 kJ/mol changes one 8-fold at 300 °C. The methods share their entropies, whose error can be tenfold too, and isn't in the spread.", "200 °C": {"log10_of_the_rate_per_s": {"ωB97M-V": -13.9, "PBE0-D3(BJ)": -14.1, "r²SCAN-D4": -15.6, "ωB97M(2)": -17.6, "CCSD(T)": -18.4}, "spread_across_methods_in_powers_of_ten": 4.5, "in_ωB97M-V": {"set_by": "the products' parting", "ΔH_kJ_per_mol": 313, "log10_of_the_prefactor_of_exp(−ΔH/RT)_per_s": 20.7}}, "300 °C": {"log10_of_the_rate_per_s": {"ωB97M-V": -7.9, "PBE0-D3(BJ)": -8.1, "r²SCAN-D4": -9.3, "ωB97M(2)": -10.9, "CCSD(T)": -11.6}, "spread_across_methods_in_powers_of_ten": 3.7, "in_ωB97M-V": {"set_by": "the products' parting", "ΔH_kJ_per_mol": 312, "log10_of_the_prefactor_of_exp(−ΔH/RT)_per_s": 20.6}}, "400 °C": {"log10_of_the_rate_per_s": {"ωB97M-V": -3.7, "PBE0-D3(BJ)": -3.8, "r²SCAN-D4": -4.9, "ωB97M(2)": -6.3, "CCSD(T)": -6.8}, "spread_across_methods_in_powers_of_ten": 3.2, "in_ωB97M-V": {"set_by": "the products' parting", "ΔH_kJ_per_mol": 311, "log10_of_the_prefactor_of_exp(−ΔH/RT)_per_s": 20.5}}}, "species": [{"species": "TiBr(NMe2)3", "name": "bromotris(dimethylamido)titanium", "formula": "C6H18BrN3Ti", "spin": "singlet", "starts_relaxed": {"by the learned potential": 32, "by DFT, until clearly higher": 1}, "in_PBE0-D3(BJ)": {"bonds_to_the_centre": [{"ligand": "Br", "count": 1, "distances_Å": {"Ti–Br": 2.431}, "bond_order": 0.74, "relaxed_force_constant_N_per_m": 154, "ligand's_intrinsic_charge_e": -0.52}, {"ligand": "NMe2", "count": 3, "distances_Å": {"Ti–N": 1.87}, "bond_order": 1.06, "relaxed_force_constant_N_per_m": 337, "ligand's_intrinsic_charge_e": -0.24}], "angles_degrees": {"Br–Ti–N": [111], "N–Ti–N": [108]}, "centre's_charge_e": {"intrinsic": 1.24, "Bader": 2.05}, "dipole_moment_D": 3.72, "highest_filled_level_eV": -6.58, "orbital_gap_eV": 5.7, "zero_point_energy_kJ_per_mol": 647.1, "entropy_at_298_K_J_per_mol_K": 550, "strongest_harmonic_infrared_bands_[cm⁻¹,km/mol]": [[614, 159], [987, 369], [1300, 145], [2984, 563], [3025, 165]], "atoms_Å": "Ti 0.000 0.000 0.000; Br 0.160 2.386 -0.439; C 1.697 -1.983 -1.538; N 0.655 -1.000 -1.439; C 0.049 -0.672 -2.708; H 1.315 -2.926 -1.951; H 2.508 -1.644 -2.197; H 2.117 -2.191 -0.555; H -0.416 -1.553 -3.170; H -0.729 0.088 -2.585; H 0.786 -0.267 -3.413; C 2.366 -0.051 1.478; N 0.986 -0.475 1.517; C 0.618 -1.117 2.748; H 3.051 -0.903 1.584; H 2.589 0.667 2.277; H 2.596 0.444 0.528; H -0.430 -1.414 2.722; H 0.770 -0.453 3.609; H 1.223 -2.018 2.921; C -2.621 -1.478 -0.362; N -1.773 -0.519 0.290; C -2.446 0.240 1.318; H -3.484 -0.994 -0.839; H -3.014 -2.212 0.355; H -2.064 -2.019 -1.126; H -1.766 0.965 1.777; H -3.294 0.806 0.911; H -2.824 -0.414 2.116"}}, {"species": "TiBr(NMe2)2", "name": "bromobis(dimethylamido)titanium", "formula": "C4H12BrN2Ti", "spin": "doublet", "⟨S²⟩_in_ωB97M-V": 0.755, "starts_relaxed": {"by the learned potential": 32, "by DFT, until clearly higher": 1}, "in_PBE0-D3(BJ)": {"bonds_to_the_centre": [{"ligand": "Br", "count": 1, "distances_Å": {"Ti–Br": 2.411}, "bond_order": 0.81, "relaxed_force_constant_N_per_m": 159, "ligand's_intrinsic_charge_e": -0.51}, {"ligand": "NMe2", "count": 2, "distances_Å": {"Ti–N": 1.887}, "bond_order": 1.03, "relaxed_force_constant_N_per_m": 319, "ligand's_intrinsic_charge_e": -0.3}], "angles_degrees": {"Br–Ti–N": [120], "N–Ti–N": [120]}, "centre's_charge_e": {"intrinsic": 1.12, "Bader": 1.72}, "centre's_intrinsic_spin_population": 1.12, "dipole_moment_D": 3.59, "highest_filled_level_eV": -5.51, "orbital_gap_eV": 4.3, "zero_point_energy_kJ_per_mol": 430.4, "entropy_at_298_K_J_per_mol_K": 482, "strongest_harmonic_infrared_bands_[cm⁻¹,km/mol]": [[610, 111], [988, 245], [1296, 95], [2984, 386], [3027, 128]], "atoms_Å": "Ti 0.000 0.000 0.000; Br -1.734 -0.837 1.451; C 0.834 2.160 1.760; N 0.906 1.599 0.430; C 1.688 2.405 -0.472; H 1.831 2.241 2.212; H 0.390 3.164 1.746; H 0.220 1.535 2.413; H 1.676 1.991 -1.482; H 1.290 3.427 -0.534; H 2.735 2.477 -0.148; C -0.415 -1.962 -2.108; N 0.460 -0.948 -1.566; C 1.680 -0.807 -2.319; H -1.320 -2.056 -1.504; H -0.719 -1.718 -3.134; H 0.076 -2.944 -2.128; H 1.486 -0.478 -3.349; H 2.349 -0.079 -1.853; H 2.223 -1.760 -2.373"}}, {"species": "NMe2", "name": "dimethylaminyl radical", "formula": "C2H6N", "smiles": "C[N]C", "spin": "doublet", "⟨S²⟩_in_ωB97M-V": 0.754}], "notes_on_the_results": {"doubts": ["ωB97M-V's reaction energy is 41 kJ/mol below CCSD(T)'s 367 (both electronic), so the main value is unsure."]}, "run_times": ["search over shapes, conformers and spins, with the learned potential OrbMol-v2, 3 runs (9 to 29 atoms): 11 to 250 s each on 4 vCPUs (AMD EPYC).", "PBE0-D3(BJ) relaxations and vibrations, in the DFT code (29 atoms): 420 s on 16 vCPUs (AMD EPYC).", "single points in four functionals, with PBE0's charges and bond orders, in the DFT code (29 atoms): 233 s on 16 vCPUs (AMD EPYC).", "PBE0-D3(BJ) relaxations and vibrations, in the DFT code (20 atoms): 619 s on 8 vCPUs (AMD EPYC).", "single points in four functionals, with PBE0's charges and bond orders, in the DFT code (20 atoms): 435 s on 8 vCPUs (AMD EPYC).", "PBE0-D3(BJ) relaxations and vibrations, in the DFT code (9 atoms): 16 s on 4 vCPUs (AMD EPYC).", "single points in four functionals, with PBE0's charges and bond orders, in the DFT code (9 atoms): 31 s on 4 vCPUs (AMD EPYC).", "CCSD(T) in a triple-zeta basis, and MP2 in a quadruple-zeta one, in the DFT code, 2 runs (20 to 29 atoms): 62 to 77 s each on one H200.", "CCSD(T) in a triple-zeta basis, and MP2 in a quadruple-zeta one, in the DFT code (9 atoms): 28 s on 8 vCPUs (AMD EPYC).", "PBE0-D3(BJ) single points of the two unrelaxed fragments, in the DFT code (20 atoms): 31 s on 8 vCPUs (AMD EPYC)."]}